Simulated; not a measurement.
{"formula": "VWB2", "space_group": "Pmc2_1", "property": "orbital make-up of the electronic states", "method": {"name": "r²SCAN, with Löwdin's projections of the states", "program": "our DFT code", "known_error": "In our tests on 61 crystals, our DFT code and VASP agreed within 0.05 eV on a centre and 1 point on a share nine times in ten, but another choice of orbitals often changes a share by 10 to 60% of itself, and typically moves a centre by 0.1 eV, or by 0.3 for an early metal's d and 0.7 for a metal's p."}, "notes": ["Our DFT code projects the states on free atoms' orbitals, made orthogonal by Löwdin's method, and our own script averages over energy, so counts and shares are approximate.", "A shell's centre is the mean energy of the middle 80% of its filled states, over all its element's atoms, and its marks are the means around their 10% and 90% points. Its count includes its share of the bonds, so a formally empty shell has one too.", "Energies are from the Fermi level, and states are counted down to −17 eV. A shell may have gaps between its marks, so its centre is a mean and needn't be a level. Weight in a distant band can pull a mark far out, and the centre too.", "Densities of states are of both spins, and are converged to about 5%, except beside narrow peaks and in dips. Those at the Fermi level are averaged over about 0.1 eV, so beside a steep edge they take in its tail.", "The rest of the states lies in shells that aren't named, such as most elements' outer s, or in no orbital, as between the atoms. Most metals' empty p shells aren't projected on, so their neighbours' counts and shares take in part of that weight.", "These states are calculated without spin–orbit coupling, which would split W 5d."], "caution": "The crystal's structure or ground state is in some doubt; see the notes after the results.", "values": {"filled_shells": {"V 3d": {"electrons_per_atom": 3.9, "centre_eV": -2.96, "lower_mark_eV": -6.5, "upper_mark_eV": -0.6}, "W 5d": {"electrons_per_atom": 4.9, "centre_eV": -4.12, "lower_mark_eV": -8.2, "upper_mark_eV": -1.3}, "B 2p": {"electrons_per_atom": 2.6, "centre_eV": -5.49, "lower_mark_eV": -9.8, "upper_mark_eV": -2.9}}, "states_at_the_fermi_level_per_eV_per_atom": 0.44, "mean_states_per_eV_per_atom_in_ranges_from_the_fermi_level": {"−1.5 to 0 eV": 0.26, "−0.3 to 0 eV": 0.38, "0 to 0.3 eV": 0.45, "0 to 1.5 eV": 0.62}, "shares_at_the_fermi_level_percent": {"V 3d": 58, "W 5d": 30, "B 2p": 9, "the rest": 3}, "states_at_the_fermi_level_per_eV_per_atom_of_its_element": {"V 3d": 1.02, "W 5d": 0.53, "B 2p": 0.08}}, "structure": {"cell": {"a": 3.038, "b": 4.41, "c": 5.781}, "sites": [["V", "2a", 0, 0.1297, 0], ["W", "2b", 0.5, 0.3696, 0.3493], ["B", "2a", 0, 0.3456, 0.6433], ["B", "2b", 0.5, 0.1334, 0.7122]], "relaxed_in": "r²SCAN", "starting_structure": "a calculated one from the Alexandria database"}, "ground_state": {"method": "r²SCAN", "program": "our DFT code", "energy_above_hull_meV_per_atom": 14, "magnetic_order": "none"}, "notes_on_the_results": {"notes": ["Within 1.5 eV of the Fermi level the density of states, per eV and atom and averaged over about 0.1 eV, is highest (0.80) at +1.00 eV. Within 1.5 eV of the Fermi level it is lowest (0.17) at −0.95 eV.", "The remaining notes are on the crystal's structure and ground state.", "The crystal lies 14 meV per atom above another structure of this formula, one built by analogy with a form of NbWB₂, in space group Amm2."]}, "run_times": {"this_property": ["Our DFT code, r²SCAN single point with density of states (8 atoms, 576 k-points, 3,960-point k-mesh for the density of states): 29 s on 16 vCPUs (AMD EPYC)."]}}